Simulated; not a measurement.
{"formula": "NiS", "space_group": "R3m", "property": "relaxed structure and ground state", "method": {"name": "LAK", "program": "VASP 6.6.1", "in_general": "The crystal is relaxed with density functional theory in VASP, a plane-wave PAW code, using LAK, a meta-GGA functional, with spin. DFT starts from a learned potential's guess (PET-MAD or PET-OMat) where that lies near the starting structure, and from the starting structure too where the guess goes far. A few collinear magnetic orders are tried wherever a moment survives, and the relaxation keeps the starting symmetry unless such an order lowers it. All this is at 0 K, for perfectly ordered crystals, without zero-point energy, spin–orbit coupling, a Hubbard U or long-range dispersion forces. VASP gives the energies, forces and stresses, and our own optimiser moves the atoms and the cell, with the stress corrected for the finite cutoff.", "caveats": ["The ground state's runs didn't search the filling of the open d or f shell, so a state of lower energy, perhaps with a gap, may have been missed."]}, "structure": {"cell": {"a": 9.951, "c": 3.218}, "sites": [["Ni", "9b", 0.0865, 0.9135, 0], ["S", "9b", 0.2216, 0.7784, 0.1455]], "relaxed_in": "LAK", "starting_structure": "a measured one from the Crystallography Open Database", "before_relaxation": {"space_group": "R3m", "cell": {"a": 9.607, "c": 3.143}, "sites": [["Ni", "9b", 0.0877, 0.9123, 0], ["S", "9b", 0.2211, 0.7789, 0.1421]]}}, "values": {"volume_Å3_per_atom": 15.33, "density_g_per_cm3": 4.91, "formation_energy_eV_per_atom": -0.481, "band_gap_eV": 0.0, "magnetic_order": "antiferromagnetic", "net_spin_moment_μB_per_formula_unit": 0.0, "largest_atomic_spin_moment_μB": 1.07}, "measured": ["Measured at an unlisted temperature: a = 9.607 Å and c = 3.143 Å (Grice and Ferguson, The Canadian Mineralogist 12, 248, 1974; COD 9004078). The relaxed volume is 9.8% larger. In the measured cell, the relaxed fractional coordinates put every atom within 0.03 Å of its measured place."], "notes_on_the_results": {"notes": ["Relaxed NiS: space group R3m, 6 atoms in the primitive cell, 15.33 Å³ per atom, 4.91 g/cm³", "Neighbours: Ni has 5 S (2 at 2.33, 1 at 2.38 and 2 at 2.42 Å) and 2 Ni at 2.58 Å. S has 5 Ni (2 at 2.33, 1 at 2.38 and 2 at 2.42 Å).", "Formation energy: −0.481 eV per atom, from ferromagnetic fcc Ni (space group Fm-3m) and orthorhombic S₈ (space group Fddd).", "Magnetism: antiferromagnetic, with no net moment. Spins are parallel out to 2.58 Å, and opposed in all of the Ni–Ni pairs at 3.22 Å and in all at 3.89 Å. The spins form alternating (001) layers, 1.1 Å apart. The moments within atomic spheres, whose radii are about 0.4 of each atom's shortest bond and so grow with it, are Ni ±1.07 μB.", "This is the lowest state found from 15 collinear starts. On one structure close to the final one, rougher runs with fewer k-points give the states these energies in meV per Ni, by the share of Ni–Ni pairs that are opposed: none at 2.58 Å, all at 3.22 Å and 1/3 at 3.89 Å, −104; this order (none at 2.58 Å, all at 3.22 Å and all at 3.89 Å), −102; 2/3 at 2.58 Å, none at 3.22 Å and 2/3 at 3.89 Å, −19.7; 2/3 at 2.58 Å, all at 3.22 Å and 1/3 at 3.89 Å, −9.7; parallel, 0. With each relaxed and with the full k-points, this state lies 94 meV per Ni below parallel spins. The order that is lowest in the list ends 0.9 meV per Ni above this one. The list leaves out further states, from +1.0 up.", "Band gap (LAK): none, so it is a metal. The density of states at the Fermi level, averaged over about 0.1 eV, is 0.34 per eV per atom."]}, "run_times": {"this_calculation": ["VASP, LAK single point, 11 runs: from 2.3 min (6 atoms, 250 k-points, spin-polarised, light settings) to 75 min (6 atoms, 512 k-points, spin-polarised) on 4 vCPUs, summing to 2.4 h.", "VASP, LAK single point, 11 runs (spin-polarised): from 4.9 min to 2.5 h (both of those: 12 atoms, 160 k-points, light settings) on 16 vCPUs, summing to 6.7 h.", "The learned potential PET-OMat, finite-difference Hessian to precondition DFT's relaxation, 8 runs: from 7 s (6 atoms) to 13 s (12 atoms) on 4 vCPUs, summing to 75 s.", "VASP, LAK relaxation, 7 runs (spin-polarised): from 7.4 min (6 atoms, 250 k-points, 4 steps) to 62 min (12 atoms, 135 k-points, 10 steps) on 16 vCPUs, summing to 3.1 h.", "VASP, LAK relaxation (12 atoms, 256 k-points, spin-polarised, 6 steps): 33 min on 32 vCPUs (Intel Xeon).", "VASP, LAK single point with band energies (12 atoms, 256 k-points, bands at 103 k-points, spin-polarised): 22 min on 16 vCPUs (AMD EPYC).", "Together these used 189 vCPU-hours."]}}